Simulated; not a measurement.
{"formula": "Ni", "space_group": "Fm-3m", "property": "the elastic constants, and the bulk, shear and Young's moduli, in a hybrid", "method": {"name": "small strains in a hybrid, starting from the crystal as relaxed in B3LYP", "program": "dft", "run_in": "B3LYP", "in_general": "The crystal is strained slightly along each independent direction, in the hybrid that relaxed it and its own magnetic order. Each cell's atoms are relaxed on a coarse k-mesh, and r²SCAN's change of stress on a fine one corrects for that, except in a magnetic or correlated insulator, or where a strain nearly closes r²SCAN's gap. The moduli are Hill's means at 0 K. The DFT code relaxes the crystal and each strained cell's atoms, and gives the stresses. Our own scripts combine them and fit the constants."}, "caution": "Some of these results are doubtful; see the notes after them.", "values": {"bulk_modulus_in_GPa": null, "shear_modulus_in_GPa": null, "Young's_modulus_in_GPa": null}, "structure": {"cell": {"a": 3.548}, "sites": [["Ni", "4a", 0, 0, 0]], "relaxed_in": "B3LYP", "starting_structure": "a measured one from the Crystallography Open Database"}, "notes_on_the_results": {"notes": ["There are no reliable elastic constants in B3LYP. A strained cell lies 13.7 meV per atom lower than it would if its stress were linear in the strain, so the stresses give no reliable elastic constants. That can happen where a strain lets an open shell's orbitals or spins settle into another state, or where the crystal is near an instability.", "A linear fit to the stresses all the same gives, in GPa, C₁₁ = 238, C₁₂ = 133, C₄₄ = 83.0 (atoms relaxed under strains of about 2%). Hill's mean of those gives a bulk modulus of 168 GPa and a shear modulus of 69.2 GPa. These numbers may be far off, and don't count as results."]}, "run_times": {"this_calculation": ["r²SCAN relaxation in a fixed cell for the elastic constants (1 atom, 32×32×32 k-mesh, spin-polarised, 1 step): 16 s on 4 vCPUs (Intel Xeon).", "r²SCAN relaxation in a fixed cell for the elastic constants, 2 runs (1 atom, 32×32×32 k-mesh, spin-polarised, 1 step): 20 to 23 s each on 16 vCPUs (AMD EPYC).", "B3LYP relaxation in a fixed cell for the elastic constants, 3 runs (1 atom, 16×16×16 k-mesh, spin-polarised, 1 step): 2.5 to 8.4 min each on 16 vCPUs, summing to 16 min.", "r²SCAN single point for the elastic constants, 8 runs (1 atom, spin-polarised): from 3 s (16×16×16 k-mesh) to 60 s (32×32×32 k-mesh) on 4 vCPUs (AMD EPYC), summing to 2.8 min.", "B3LYP single point for the elastic constants, 2 runs (1 atom, 18×18×18 k-mesh, spin-polarised): 6.9 to 12 min each on 16 vCPUs (AMD EPYC).", "Together these used 9.7 vCPU-hours."]}}